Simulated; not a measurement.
{"formula": "C8H8Cl2N4Zn", "space_group": "Ccce", "property": "Seebeck coefficient against doping and temperature", "of": {"carriers": "electrons"}, "method": {"name": "Boltzmann equation at a constant relaxation time, on HSE06's bands with spin–orbit coupling, as our own script fitted them to its levels and r²SCAN's", "program": "The DFT code and BoltzTraP2 26.3.1", "known_error": "In our only tests with gaps over 1 eV in r²SCAN, on three oxides and TiCoSb, whose gaps reach 2.2 eV, it fell short of all 14 measured coefficients, typically by a third. Our checks add no k-points between the lines that a note describes, so a value can occasionally be off by several times what they show, above all where many bands cross near an edge, as in a supercell."}, "notes": ["Each mass is that of one parabolic band with as many electrons and the same conductivity or Seebeck coefficient.", "The values without an axis are for grains of all orientations side by side.", "While one sign of carrier conducts, the coefficient depends on how the relaxation time changes with energy, and not on its length. The second set of values has scattering in proportion to the density of states, which in doped crystals missed measurements by more, nearly always falling short, and sometimes had the wrong sign.", "The highest power factor is sought among the dopings of 10¹⁷ to 10²¹ per cm³ that give the coefficient the carriers' own sign, and leave the Fermi level within 0.5 eV of the gap.", "Doping only moves the Fermi level in the static crystal's bands, which is crude at 10²¹ per cm³. Phonon drag and polarons are left out, and whether the crystal can be so doped or so heated isn't calculated.", "The remaining notes are on the crystal's structure and ground state.", "The gap in r²SCAN+rVV10 is typically 20 to 30% too narrow, by our tests."], "values": {"net_doping_per_cm3": [1e+18, 1e+19, 1e+20, 1e+21], "seebeck_coefficient_microvolt_per_K": {"300 K": [-643, -446, -253, -93], "600 K": [-723, -525, -328, -136], "900 K": [-757, -558, -360, -162]}, "seebeck_coefficient_with_scattering_by_density_of_states_microvolt_per_K": {"300 K": [-588, -391, -199, -47], "600 K": [-672, -473, -277, -93], "900 K": [-717, -519, -321, -130]}, "seebeck_coefficient_by_axis_microvolt_per_K": {"a": {"300 K": [-638, -440, -247, -81], "600 K": [-708, -510, -312, -117], "900 K": [-743, -545, -346, -149]}, "b": {"300 K": [-650, -452, -260, -104], "600 K": [-734, -535, -338, -146], "900 K": [-764, -566, -367, -168]}, "c": {"300 K": [-629, -431, -236, null], "600 K": [-702, -504, -306, null], "900 K": [-742, -543, -345, -151]}}, "conductivity_over_relaxation_time_1e18_per_ohm_m_s": {"300 K": [0.0093, 0.093, 0.92, 8.2], "600 K": [0.0076, 0.076, 0.75, 6.6], "900 K": [0.006, 0.06, 0.59, 5.2]}, "conductivity_over_relaxation_time_by_axis_1e18_per_ohm_m_s": {"a": {"300 K": [0.0057, 0.057, 0.56, 4.7], "600 K": [0.0043, 0.043, 0.42, 3.4], "900 K": [0.0031, 0.031, 0.31, 2.6]}, "b": {"300 K": [0.017, 0.17, 1.6, 16], "600 K": [0.015, 0.15, 1.4, 13], "900 K": [0.012, 0.12, 1.2, 11]}, "c": {"300 K": [0.0057, 0.057, 0.55, null], "600 K": [0.004, 0.04, 0.39, null], "900 K": [0.0028, 0.028, 0.28, 2.3]}}, "fermi_level_above_the_conduction_band_bottom_eV": {"300 K": [-0.13, -0.07, 0.0, 0.1], "600 K": [-0.32, -0.2, -0.08, 0.07], "900 K": [-0.53, -0.35, -0.17, 0.03]}, "conductivity_mass_in_electron_masses": {"300 K": [3.0, 3.0, 3.1, 3.4], "600 K": [3.7, 3.7, 3.7, 4.3], "900 K": [4.7, 4.7, 4.8, 5.5]}, "seebeck_mass_in_electron_masses": {"300 K": [3.2, 3.2, 3.2, 3.3], "600 K": [3.0, 3.0, 2.9, 2.7], "900 K": [2.6, 2.6, 2.5, 2.3]}, "highest_power_factor_over_relaxation_time_1e10_W_per_m_K2_s": {"300 K": 7.9, "600 K": 13, "900 K": 14}, "doping_at_that_power_factor_per_cm3": {"300 K": 5e+20, "600 K": 6e+20, "900 K": 7e+20}, "seebeck_coefficient_at_that_power_factor_microvolt_per_K": {"300 K": -135, "600 K": -180, "900 K": -192}, "gap_of_these_bands_eV": 3.59}, "structure": {"origin_choice": 2, "cell": {"a": 10.051, "b": 10.456, "c": 10.112}, "sites": [["Zn", "4a", 0, 0.25, 0.25], ["C", "16i", 0.1456, 0.171, 0.5069], ["C", "16i", 0.2423, 0.1724, 0.6047], ["N", "16i", 0.1536, 0.2487, 0.4026], ["H", "16i", 0.0616, 0.1065, 0.5127], ["H", "16i", 0.2354, 0.1096, 0.6895], ["Cl", "8f", 0, 0.0182, 0.25]], "relaxed_in": "r²SCAN+rVV10", "starting_structure": "a measured one from the Crystallography Open Database"}, "ground_state": {"method": "r²SCAN+rVV10", "program": "dft", "energy_above_hull_meV_per_atom": 248, "magnetic_order": "none"}, "notes_on_the_results": {"notes": ["The bands are r²SCAN's, corrected by a fit to HSE06's own levels at 35 k-points. Near the edges the fit misses a point that is left out of it by about 8 meV, on average.", "The bands have a gap of 3.59 eV, against a gap of 2.50 eV in r²SCAN with spin–orbit coupling.", "Within 0.3 eV of their bottom, the conduction bands have minima at Γ (one valley).", "The sums count the calculated bands' states within 1.2 eV of the band edges, with BoltzTraP2's limit on the Fermi function's argument (fd._FD_XMAX) set to 60. For the second set, our script finds the mean squared velocity at each energy in bins of 0.005 meV, on up to eight randomly shifted k-meshes.", "BoltzTraP2 interpolated the bands from 139 k-points that symmetry leaves distinct, and misses further points near the edges by about 1 meV. The crystal's lattice planes lie up to 10.1 Å apart, so each k-point near a band edge was put on a line of 12 across the zone, at right angles to those planes. As a check, the sums were repeated with lines of half as many, and with a Fourier series that is smoother from one line to the next, each time with other random shifts. That changes the given tables of Seebeck coefficients and conductivities by 5% or less, with a coefficient's size taken as at least 86 μV/K and at most 500. Any that it changes by over 5%, or doesn't give, is null, as is an axis's coefficient wherever its conductivity is. So is any mass or power factor that rests on one, or itself changes by over 10%, or whose best doping isn't settled."]}, "run_times": {"this_property": ["r²SCAN single point (46 atoms, 32 k-points): 21 s on 4 vCPUs (AMD EPYC).", "r²SCAN single point (46 atoms, 72 k-points): 9 s on 16 vCPUs (AMD EPYC).", "r²SCAN single point with band energies, 2 runs (46 atoms, 32 k-points): 9 s (bands at 4 k-points) and 12 s (bands at 42 k-points) on 16 vCPUs (AMD EPYC).", "r²SCAN+SOC single point with band energies, 4 runs (46 atoms, 32 k-points): from 26 s (bands at 4 k-points) to 92 s (bands at 18 k-points) on 16 vCPUs, summing to 3.0 min.", "Gaussian-process model of a hybrid's correction to the bands, 3 runs: 1 to 2 s each on 4 vCPUs (AMD EPYC), summing to 5 s.", "HSE06+SOC single point with band energies, 3 runs (46 atoms, 8 k-points, light settings): from 3.0 min (bands at 9 k-points) to 4.0 min (bands at 12 k-points) on 32 vCPUs (Intel Xeon), summing to 10 min.", "r²SCAN+SOC single point with band energies, 2 runs (46 atoms, 32 k-points): 2.7 min (bands at 48 k-points) and 8.9 min (bands at 47 k-points) on 16 vCPUs (Intel Xeon).", "BoltzTraP2, band interpolation and Boltzmann transport, 3 runs (46 atoms, 20 bands): from 17 s to 23 s (both of those: 139 irreducible k-points) on 4 vCPUs (AMD EPYC), summing to 59 s.", "BoltzTraP2, band interpolation and search for valleys (46 atoms, 20 bands, 50 irreducible k-points): 4 s on 4 vCPUs (AMD EPYC).", "Together these used 9.5 vCPU-hours."]}}